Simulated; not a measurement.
{"formula": "NaCrBr4", "space_group": "C2/m", "property": "effective masses", "method": {"name": "r²SCAN+U+rVV10 without spin–orbit coupling or phonons, as the bare bands' conductivity masses, averaged over each edge's carriers at 300 K", "program": "The DFT code and BoltzTraP2 26.3.1", "known_error": "We have no test on magnets, whose masses depend strongly on the functional and the U."}, "notes": ["The layers lie in the bc plane.", "A carrier's mass is the harmonic mean over directions.", "The distance to the next band is the least at one k-point, among the states within 0.1 eV of the edge.", "A density-of-states mass is that of one band with both spins which would hold as many carriers.", "The moments are held in their order, which a real crystal may have lost at 300 K. Another order, even of nearly the same energy, can halve or double a heavy mass.", "Values are capped at 50 mₑ. A heavier mass is only rough, and the interpolation's noise can make it far too light.", "These masses can depend strongly on the U, and with the same U two codes differed by a quarter in one of our tests. Real carriers in such a crystal may hop as small polarons, which are left out.", "Coordinates of k are in the reciprocal axes of the conventional cell.", "The remaining notes are on the crystal's structure and ground state.", "In our tests on five chlorides and bromides, the gap in r²SCAN with a U was up to 1.5 eV too narrow.", "r²SCAN+U+rVV10 can choose the wrong magnetic order, or give one to a crystal that really has none."], "caution": "Some of these results are doubtful; see the notes after them.", "structure": {"cell": {"a": 12.257, "b": 3.772, "c": 7.124, "beta": 102.45}, "sites": [["Na", "2a", 0, 0, 0], ["Cr", "2d", 0, 0.5, 0.5], ["Br", "4i", 0.1186, 0, 0.4048], ["Br", "4i", 0.3754, 0, 0.1724]], "relaxed_in": "r²SCAN+U+rVV10 (U = 1 eV on Cr)", "starting_structure": "a calculated one from the Alexandria database"}, "values": {"electron_mass_mₑ": 2.0, "electron_masses_by_direction_mₑ": {"along b": 0.82, "along a": 3.7, "normal to the ab plane": "over 50"}, "electron_mass_within_layers_mₑ": 1.6, "electron_density_of_states_mass_mₑ": 4.0, "effective_density_of_conduction_states_at_300_K_per_cm3": 2e+20, "conduction_bottom_at": "near k = (1, 0.26, −0.03)", "distance_to_the_next_conduction_band_of_its_spin_eV": 0.38, "distance_to_the_conduction_bottom_of_the_other_spin_eV": 1.32, "hole_mass_mₑ": 1.8, "hole_masses_by_direction_mₑ": {"along b": 0.75, "at 24° from [101]": 2.8, "at 7° from [10−1]": "over 50"}, "hole_mass_within_layers_mₑ": 1.3, "hole_density_of_states_mass_mₑ": 2.8, "effective_density_of_valence_states_at_300_K_per_cm3": 1.2e+20, "valence_top_at": "zone-boundary point k = (1, 0, 0)", "distance_to_the_next_valence_band_of_its_spin_eV": 0.13, "distance_to_the_valence_top_of_the_other_spin_eV": 0.18}, "ground_state": {"method": "r²SCAN+U+rVV10", "program": "dft", "energy_above_hull_meV_per_atom": 54, "magnetic_order": "ferromagnetic", "kind_of_order_is_decided_in_this_method": false}, "notes_on_the_results": {"notes": ["Electrons, whose edge lies at a point near k = (1, 0.26, −0.03): 0.82 mₑ along b, 3.73 along a and 73 normal to the ab plane, with a harmonic mean of 2.00. Within the layers the mass runs from 0.82 mₑ along b to 37.1 along c, with a harmonic mean of 1.60. Their density-of-states mass, that of one band with both spins which would hold as many carriers as all their valleys do, is 4.00 mₑ. At the edge's own wavevector, the next band of its spin lies 0.70 eV higher. Among the states within 0.1 eV of the edge, that vertical distance falls to about 0.38 eV. The other spin's edge lies about 1.32 eV higher.", "Holes, whose edge lies at the zone-boundary point k = (1, 0, 0): 0.75 mₑ along b, 2.82 at 24° from [101] and 750 at 7° from [10−1], with a harmonic mean of 1.77. Within the layers the mass runs from 0.75 mₑ along b to 5.79 along c, with a harmonic mean of 1.32. Their density-of-states mass, that of one band with both spins which would hold as many carriers as all their valleys do, is 2.84 mₑ. At the edge's own wavevector, the next band of its spin lies 0.31 eV lower. Among the states within 0.1 eV of the edge, that vertical distance falls to about 0.13 eV. The other spin's edge lies about 0.18 eV lower.", "The gap of these bands, 1.26 eV, is well under HSE06's, 2.27, but HSE06 can overstate the gaps of such compounds, so either may be the nearer.", "The remaining notes are on the crystal's structure and ground state.", "The magnetic order is undecided, since the lowest states are too close to rank with confidence.", "The gap depends on the order: in r²SCAN+U+rVV10 and on the same k-points, another state, with opposed spins and no net moment, has a gap that is 0.06 eV wider."]}, "run_times": {"this_property": ["r²SCAN+U+rVV10 single point with band energies, 6 runs (6 atoms, 240 k-points, spin-polarised): from 7 s (bands at 320 k-points) to 21 s (bands at 298 k-points) on 16 vCPUs, summing to 74 s.", "BoltzTraP2, band interpolation and Boltzmann transport (6 atoms, 6 bands, 632 irreducible k-points): 10 s on 4 vCPUs (AMD EPYC).", "Together these used 20 vCPU-minutes."]}}